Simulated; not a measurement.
{"formula": "SrFe(PO4)F2", "space_group": "P2_1/c", "property": "magnetic ground state among collinear orders", "method": {"name": "r²SCAN+U (U = 2.5 eV on Fe)", "program": "dft", "known_error": "On oxides and halides with a U in our tests, it told rightly whether a magnet has a net moment or is an antiferromagnet in 158 of 184, missed measured ordered moments by 0.3 μB on average, and gave an order to 10 of 11 that really have none. Its competing phases and elements may have used one too. Put on one zero, their energies agreed within 0.13 meV per atom in nine of ten, but about one magnetic run in fifty ended in another state."}, "notes": ["The moments are spins alone, and a site's is that within a sphere whose radius is about 0.4 of its atom's shortest bond.", "A label such as Fe1 counts that element's sites, in the structure's order.", "In our tests on oxides, the gap in r²SCAN with a U missed measured ones by 0.5 eV on average, and was about as often too wide as too narrow."], "caution": "Some of these results are doubtful; see the notes after them.", "structure": {"cell": {"a": 5.212, "b": 12.235, "c": 7.761, "beta": 117.8}, "sites": [["Sr", "4e", 0.1458, 0.2056, 0.6877], ["Fe", "2a", 0, 0, 0], ["Fe", "2d", 0.5, 0, 0.5], ["P", "4e", 0.3691, 0.6153, 0.3044], ["O", "4e", 0.2213, 0.6026, 0.4345], ["O", "4e", 0.2638, 0.7195, 0.1869], ["O", "4e", 0.2964, 0.1224, 0.0566], ["O", "4e", 0.3146, 0.5144, 0.1715], ["F", "4e", 0.1621, 0.5585, 0.7714], ["F", "4e", 0.3304, 0.1454, 0.4473]], "relaxed_in": "r²SCAN+U (U = 2.5 eV on Fe)", "starting_structure": "a measured one from the Crystallography Open Database"}, "values": {"magnetic_order": "antiferromagnetic", "kind_of_order_is_decided_in_this_method": true, "net_moment_μB_per_formula_unit": 0.0, "site_moments_μB": {"Fe1": [4.02, -4.02], "Fe2": [4.06, -4.06], "O1": [0.09, -0.09], "O3": [0.06, -0.06], "O4": [0.08, -0.08], "F2": [0.09, -0.09]}, "list_of_orders": [{"order": "the ground state's order (spins opposed in all of the Fe1–Fe2 pairs at 3.52 Å, all of the Fe1–Fe1 pairs at 5.21 Å and half of the Fe1–Fe2 pairs at 6.65 Å)", "energy_meV_per_magnetic_atom": -27}, {"order": "spins opposed in all of the Fe1–Fe2 pairs at 3.52 Å, none of the Fe1–Fe1 pairs at 5.21 Å and all of the Fe1–Fe2 pairs at 6.65 Å", "energy_meV_per_magnetic_atom": -26}, {"order": "spins opposed in all of the Fe1–Fe2 pairs at 3.52 Å, none of the Fe1–Fe1 pairs at 5.21 Å and half of the Fe1–Fe2 pairs at 6.65 Å", "energy_meV_per_magnetic_atom": -26}, {"order": "parallel spins", "energy_meV_per_magnetic_atom": 0}]}, "ground_state": {"method": "r²SCAN+U", "program": "dft", "energy_above_hull_meV_per_atom": 0}, "notes_on_the_results": {"notes": ["By their coarse meshes of k-points, the list's energies can be several meV off.", "Spins are opposed in all of the Fe1–Fe2 pairs at 3.52 Å. The spins form (101) layers 1.6 Å apart, two up and two down.", "This is the lowest state found from 20 collinear starts. The list's distances and energies, per Fe, are from rougher runs with fewer k-points, on the structure relaxed from parallel spins. With the two compared states relaxed and with the full k-points, this state lies 28 meV per Fe below parallel spins. The list leaves out further states, from −26 up."]}}